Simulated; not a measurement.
{"formula": "NaLiHg2F6", "space_group": "R-3", "property": "effective masses", "method": {"name": "r²SCAN without spin–orbit coupling or phonons, as the bare bands' conductivity masses, averaged over each edge's carriers at 300 K", "program": "The DFT code and BoltzTraP2 26.3.1", "known_error": "We have no test on bands as narrow as its holes', whose masses depend strongly on the functional, and whose real carriers often hop as small polarons, while in our tests the electrons' masses of 12 semiconductors were 8% off HSE06's."}, "notes": ["A carrier's mass is the harmonic mean over directions.", "The distance to the next band is the least at one k-point, among the states within 0.1 eV of the edge.", "Spin–orbit coupling on its heavy atoms can change the masses markedly.", "The remaining notes are on the crystal's structure and ground state.", "The gap of a halide in r²SCAN is typically 25 to 35% too narrow, by our tests.", "With spin–orbit coupling a gap in r²SCAN is usually too narrow, so it needn't be nearer the real one than the gap without."], "structure": {"cell": {"a": 5.723, "c": 13.462}, "sites": [["Na", "3a", 0, 0, 0], ["Li", "3b", 0, 0, 0.5], ["Hg", "6c", 0, 0, 0.2681], ["F", "18f", 0.0318, 0.3021, 0.5845]], "relaxed_in": "r²SCAN", "starting_structure": "a calculated one from the Alexandria database"}, "values": {"electron_mass_mₑ": 0.55, "electron_masses_by_direction_mₑ": {"in the ab plane": 0.53, "along c": 0.6}, "electron_density_of_states_mass_mₑ": 0.54, "effective_density_of_conduction_states_at_300_K_per_cm3": 1e+19, "conduction_bottom_at": "Γ", "distance_to_the_next_conduction_band_eV": 2.5, "hole_mass_mₑ": 7.9, "hole_masses_by_direction_mₑ": {"in the ab plane": 6.8, "along c": 12}, "hole_density_of_states_mass_mₑ": 13, "effective_density_of_valence_states_at_300_K_per_cm3": 1.2e+21, "valence_top_at": "Γ", "distance_to_the_next_valence_band_eV": 0.0}, "ground_state": {"method": "r²SCAN", "program": "dft", "energy_above_hull_meV_per_atom": 35, "magnetic_order": "none"}, "notes_on_the_results": {"notes": ["Two bands meet at the valence top, to within 5 meV."]}, "run_times": {"this_property": ["r²SCAN single point with band energies, 2 runs (10 atoms, 4×4×4 k-mesh): 4 s (bands at 74 k-points) and 12 s (bands at 127 k-points) on 4 vCPUs.", "r²SCAN single point with band energies, 3 runs (10 atoms, 4×4×4 k-mesh): from 5 s to 13 s (both of those: bands at 320 k-points) on 16 vCPUs, summing to 29 s.", "BoltzTraP2, band interpolation and Boltzmann transport (10 atoms, 5 bands, 460 irreducible k-points): 7 s on 4 vCPUs (AMD EPYC).", "Together these used 9.3 vCPU-minutes."]}}